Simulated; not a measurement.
{"fragment": "Ir(Me-amd)(CO)2", "formula": "IrC6H9N2O2", "covered_by": "Me-amd*, 3 in the cell, or 1.9 a nm²", "abbreviations": {"Me-amd": "N,N'-dimethylacetamidinate, C4H9N2"}, "face": "Ir(111)", "about": "Part of a network of reactions for the thermal atomic layer deposition of Ir on itself. The slab was cut from the crystal at rev-vdW-DF2's lattice (a = 3.859 Å), and is 11.1 Å thick, with its lowest 67% of atoms held. In rev-vdW-DF2's tests of this slab with Cl, CO and an adatom, a finer k-mesh than the energies' moved an energy of adsorption by up to 0.02 eV (1.0%), a wider cell (where the site was the same) by 0.05 eV (2.3%), and more held layers by 0.06 eV (2.9%), where the percentages are of those energies' mean size.", "method": "Plane-wave PAW DFT in our DFT code. rev-vdW-DF2 made the structures and vibrations, from starts that learned potentials proposed, and r²SCAN+rVV10, optB88-vdW and RPBE are single points on those structures. optB88-vdW is close kin to rev-vdW-DF2, so their agreement shows little. RPBE has no dispersion, so it binds large fragments too weakly, to the slab and to each other. A star marks what is adsorbed. Energies are electronic, with no zero-point energy unless they say so. PET-MAD ran with D3 dispersion. The slab is Ir150, with its lowest 100 atoms held, in a cell of 1.61 nm² by 30 Å, with a dipole correction. Its k-mesh is 2×2 shifted for structures and 3×3 shifted for energies, which are extrapolated from a Gaussian smearing of 0.2 eV. Each energy had a search for lower electronic states. rev-vdW-DF2's also tested for a magnet, and the other methods have spin only where it found one. In a bond or a structure the slab's atoms are marked (s) and the layer's (l), and z is from the slab's highest atom under the layer alone. Atoms count as bonded within 1.22 times the sum of their covalent radii plus 0.1 Å, and hollows of different stacking aren't told apart. Wavenumbers are with the slab held still, so by the reduced mass the stretch of a bond to one of its atoms is too low, by up to about half where that atom is much the lighter. The layer is held still too, so the stretch of a heavy atom's bond to one of its light atoms can be several times too low. The layer's copies are spectators, and whatever the equation names is added to them. Every structure has that same count, which stay whole on the slab but are arranged anew, and its energy is taken against the layer alone, as its own search arranged it, which needn't be the lowest way. What is added can squeeze the spectators into the rest of a small cell, which can cost more than on a wide face at this coverage. Only a metal atom that is added, bare or in a complex, may bond to spectators, and not if one of its ligands is their like. Any other bond to one counts as another species, and so as another step. Whether such a layer would form, or last at a process's temperature, isn't tested here.", "the_layer_alone_in_rev-vdW-DF2": {"copies_by_their_bonds": {"N to 1 Ir (×2)": 3}}, "known_errors": ["Against 9 binding energies of H, O and small molecules on Ru, Rh and Ir, derived from measurements, the mean absolute error was 0.33 eV (29% of the mean size) in rev-vdW-DF2, 0.49 (43%) in r²SCAN+rVV10, 0.33 (29%) in optB88-vdW and 0.29 (25%) in RPBE. In rev-vdW-DF2, all of them were too strong. RPBE's error is mostly that of NH₃ and two alkanes, which it binds too weakly or not at all. In rev-vdW-DF2, 7 differences between them of over 0.2 eV (0.61 on average) were 25% off, and 100% had the right sign. So rev-vdW-DF2 missed our pass mark (0.2 eV and 25%, with differences under 50% off and 85% right in sign). Trends between faces are barely tested. No measured case had a halogen, a precursor or a large ligand, or was on Mo or a compound.", "In all 26 whole reactions that were checked against tabulated enthalpies (of metal halides, carbonyls and RuO₄), all four methods put the way from the gaseous precursor to the film too far uphill, by a mean 1.6 to 1.9 eV a molecule (47% to 57% of the mean size). Their spread doesn't show this error, and how it's shared among the steps is unknown.", "That check is of clean faces. Among spectators only two values were checked, water's binding among O on Ru and CO's barrier to burning among O on Rh (with 0.44 of a layer, against the measured 0.5), and the mean absolute error was 0.18 eV (20% of the mean size) in rev-vdW-DF2, 0.33 (37%) in r²SCAN+rVV10, 0.18 (21%) in optB88-vdW and 0.27 (30%) in RPBE. These are too few for a pass.", "A lower arrangement may exist. A fragment that is no step's reactant has seldom had such a start.", "Of 161 random states and tops on covered faces, a search twice as long from another seed found one lower by over 0.1 eV for 29 (18%), by 1.12 eV at most, and only a higher one for 25. It found one for 1 of the 2 that had none.", "In 14 random cases with no spin in the narrower cells, VASP's r²SCAN+rVV10 gave the saddles' heights over their two ends within 0.008 eV of this program's on average (1.0% of their mean size), and 0.04 eV at worst."], "search": "The learned potential PET-MAD relaxed 56 starts, and then 32 changes to the lowest. The starts brought the free molecule down onto the layer or into a hole in it, or took its poses from the clean face, so a lower form may lie behind a barrier. Another learned potential relaxed the lowest again. DFT relaxed 6 of the proposed structures. The given state is from one that was taken from the path of a step.", "reaction": "Ir(Me-amd)(CO)2(g) → Ir(Me-amd)(CO)2*", "its_energy_eV": {"covered": {"rev-vdW-DF2": -3.11, "r²SCAN+rVV10": -3.77, "optB88-vdW": -3.11, "RPBE": 0.36, "range": "4.13 eV, 160% of their mean size (0.66 eV without RPBE)", "signs": "differ, but only by RPBE's"}, "clean": {"rev-vdW-DF2": -3.39, "r²SCAN+rVV10": -3.96, "optB88-vdW": -3.36, "RPBE": -1.46}}, "rise_from_the_clean_face_eV": {"rev-vdW-DF2": 0.27, "r²SCAN+rVV10": 0.19, "optB88-vdW": 0.25, "RPBE": 1.82, "range": "1.63 eV, 258% of their mean size (0.08 eV without RPBE)", "signs": "agree"}, "entrance": "PET-MAD pressed the molecule through the layer onto the slab and lifted it off in several ways, and DFT relaxed only the highest point of the lowest one or two, with the height of its centre held and springs that keep its bonds from stretching far, which can raise it. A point whose layer then moved by over 0.8 Å is passed over, so the easiest way in may be lower. It lay 3.5 Å from the slab, and at -0.63 eV against the free molecule in rev-vdW-DF2. So no clear barrier over the gas was seen, but the potential may hide one further in.", "in_rev-vdW-DF2": {"bonded": "Ir to 3 Ir; N to 1 Ir (×2); C to 1 Ir (×2)", "bonded_on_the_clean_face": "Ir to 3 Ir; C to 1 Ir (×2)", "bonds_to_the_slab_Å": {"Ir1–Ir(s)": [2.59, 2.66, 2.96], "N6–Ir(s)": [2.04], "C7–Ir(s)": [2.16], "N12–Ir(s)": [2.13], "C19–Ir(s)": [2.02]}, "own_bonds_Å": {"Ir1–N6": 2.31, "C2–N6": 1.46, "N6–C7": 1.49, "C7–C8": 1.52, "Ir1–N12": 2.09, "C7–N12": 1.48, "N12–C13": 1.45, "Ir1–C17": 1.84, "C17–O18": 1.17, "Ir1–C19": 2.04, "C19–O20": 1.2}, "bader_charge_e": -0.6, "bader_charges_e": {"Ir1": 0.61, "C2": 0.32, "N6": -0.9, "C7": 0.47, "C8": 0.02, "N12": -0.92, "C13": 0.32, "C17": 0.84, "O18": -1.15, "C19": 0.76, "O20": -1.13}, "work_function_eV": {"the_layer_alone": 3.44, "with_it": 3.64}, "wavenumbers_cm-1": "49 73 97 107 120 125 141 161 187 193 246 261 275 280 304 332 345 351 376 396 443 454 464 501 507 535 558 565 639 723 801 1009 1018 1071 1076 1080 1110 1130 1134 1190 1337 1368 1375 1396 1400 1411 1418 1429 1440 1685 1898 2834 2893 2899 2936 2960 3002 3007 3010 3028", "to_the_nearest_spectators_Å": ["O20–H(l) 2.57", "H14–C(l) 2.65", "C19–C(l) 3.05"], "structure_Å": "Ir1 0.00 0.00 2.09; C2 2.70 1.67 2.88; H3 2.53 1.32 3.91; H4 3.77 1.87 2.71; H5 2.15 2.61 2.71; N6 2.20 0.69 1.91; C7 2.74 -0.70 1.98; C8 3.70 -0.99 3.12; H9 4.07 -2.02 3.05; H10 4.58 -0.33 3.03; H11 3.23 -0.83 4.11; N12 1.48 -1.47 2.00; C13 1.47 -2.74 2.72; H14 2.26 -3.41 2.33; H15 1.64 -2.56 3.80; H16 0.49 -3.22 2.58; C17 -0.36 0.88 3.66; O18 -0.56 1.47 4.65; C19 -1.59 -1.27 2.13; O20 -2.09 -1.86 3.05; Ir(s) -1.85 -1.24 0.13; Ir(s) -0.56 1.25 -0.11; Ir(s) 0.90 -1.33 -0.04; Ir(s) 2.21 1.19 -0.07; Ir(s) 3.58 -1.17 0.05; H(l) -1.63 -4.38 3.33; C(l) 2.50 -6.00 2.86; C(l) -4.25 0.12 2.67"}, "run_times": ["a search for a fragment's layers with the learned potential PET-MAD (270 atoms): 10,262 s on 16 vCPUs (AMD EPYC).", "anneals by molecular dynamics, and relaxations with a learned potential, and not DFT (195 atoms): 79 s on one shared H100.", "relaxations with a learned potential, and not DFT, 2 runs (195 to 215 atoms): 2 s each on one shared H100.", "rev-vdW-DF2 relaxation of a slab in our DFT code, 10 runs (195 to 215 atoms): 414 to 2,066 s each on 16 vCPUs (AMD EPYC, Intel Xeon).", "a run of our DFT code that needed more memory, 2 runs (195 atoms): 319 to 416 s each on 16 vCPUs (AMD EPYC).", "rev-vdW-DF2 single point on a slab in our DFT code, with a search for lower electronic states, 4 runs (195 to 215 atoms): 968 to 1,614 s each on 32 vCPUs (AMD EPYC, Intel Xeon).", "a search for a fragment's poses with the learned potential PET-MAD (170 atoms): 3,272 s on 16 vCPUs (AMD EPYC).", "a search for a fragment's poses among spectators with the learned potential PET-MAD (215 atoms): 4,314 s on 16 vCPUs (Intel Xeon).", "r²SCAN+rVV10 single point on a slab in our DFT code, with a search for lower electronic states, 2 runs (195 atoms): 1,073 to 1,183 s each on 16 vCPUs (AMD EPYC).", "optB88-vdW single point on a slab in our DFT code, with a search for lower electronic states, 2 runs (195 atoms): 280 to 445 s each on 16 vCPUs (AMD EPYC).", "RPBE single point on a slab in our DFT code, with a search for lower electronic states, 2 runs (195 atoms): 260 to 407 s each on 16 vCPUs (AMD EPYC, Intel Xeon).", "rev-vdW-DF2 single point on a slab in our DFT code, with a search for lower electronic states, 2 runs (195 atoms): 125 to 141 s each on 16 vCPUs (AMD EPYC).", "rev-vdW-DF2 force constants of an adsorbate by finite differences in our DFT code, 4 runs (215 atoms): 1,673 to 6,014 s each on 16 vCPUs (AMD EPYC, Intel Xeon).", "r²SCAN+rVV10 single point on a slab in our DFT code, with a search for lower electronic states, 2 runs (215 atoms): 381 to 566 s each on 32 vCPUs (AMD EPYC).", "optB88-vdW single point on a slab in our DFT code, with a search for lower electronic states, 2 runs (215 atoms): 171 to 228 s each on 32 vCPUs (AMD EPYC, Intel Xeon).", "RPBE single point on a slab in our DFT code, with a search for lower electronic states, 2 runs (215 atoms): 194 to 304 s each on 32 vCPUs (AMD EPYC, Intel Xeon).", "rev-vdW-DF2 relaxation with a molecule's height held in our DFT code, with the learned potential PET-MAD choosing the steps, 2 runs (215 atoms): 2,582 to 2,784 s each on 16 vCPUs (AMD EPYC, Intel Xeon)."]}